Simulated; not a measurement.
{"formula": "SiSe2", "space_group": "Ibam", "property": "band gap's change with temperature", "method": {"name": "the non-adiabatic theory of Allen, Heine and Cardona, with r²SCAN's electrons and harmonic phonons from displaced atoms in a supercell", "program": "VASP 6.6.1, with our DFT code for the Born charges and the electronic permittivity; UPET 0.3.1 for the learned potentials; phonopy 4.13.0 to test the phonons; and our own scripts for the force constants, the longest polar waves and Fröhlich's estimate", "known_error": "In our tests on tetrahedral group IV, III–V and II–VI semiconductors, 12 slopes near 300 K were typically 12% off measurement, mostly too gentle, and 15 zero-point shifts 40% off (most against the values in Miglio et al., arXiv:2011.12765), mostly too large in size, but other crystals may err far more: in LiH the method missed nearly all of the gap's measured fall from 0 to 300 K."}, "notes": ["The phonons were calculated in one supercell, of 96 atoms and with one wave vector for its electrons, and interpolated to a mesh of 20×20×20, with a correction for longer polar waves.", "Each shift, and each change of the cell, is from the static crystal, whose atoms are at rest. A band edge's shift is positive upward in energy. The edges' wave vectors are the ground state's, and a real or warm crystal may order its valleys otherwise. Excitons, spin–orbit coupling and the phonons' anharmonicity are left out.", "The vibrations are calculated without rVV10, in the cell that was relaxed with it.", "Fröhlich's binding, αħω, is what the field of the polar phonons alone would give a carrier at its band edge, and is only for comparison. Its mass is the square of the mean of √m over directions and over the edge's bands, a polar phonon's energy from the edge.", "A band edge's k is in the reciprocal vectors of the cell that is given.", "The remaining notes are on the crystal's structure and ground state.", "A real form can lie above another if it is made at high pressure or temperature. DFT can also misrank two forms, as r²SCAN puts rutile above anatase, and hcp Co above bcc.", "The gap in r²SCAN+rVV10 is typically 20 to 30% too narrow, by our tests."], "caution": "Some of these results are doubtful; see the notes after them.", "values": {"slope_at_300_K_meV_per_K": null, "zero_point_shift_meV": null, "shift_at_300_K_meV": null}, "structure": {"cell": {"a": 5.998, "b": 9.571, "c": 5.849}, "sites": [["Si", "4a", 0, 0, 0.25], ["Se", "8j", 0.2146, 0.1244, 0]], "relaxed_in": "r²SCAN+rVV10", "starting_structure": "a measured one from the Crystallography Open Database"}, "ground_state": {"method": "r²SCAN+rVV10", "program": "our DFT code", "energy_above_hull_meV_per_atom": 15, "band_gap_eV": 2.01, "magnetic_order": "none"}, "notes_on_the_results": {"notes": ["No value is given.", "In r²SCAN a phonon branch is imaginary or nearly so between the wave vectors that were calculated.", "Either the crystal is close to a distortion or the interpolation fails, and harmonic averages can't be trusted.", "The run's numbers follow all the same, and may be far off.", "At a fixed lattice, zero-point motion moves the valence edge (at a point near k = (0.6, 0, 0)) by +49 meV and the conduction edge (at the zone-boundary point k = (0, 1, 0)) by −55, and so the gap by −103.", "At 300 K these are −461, −122 and +339 meV.", "For comparison, the long-range field of polar phonons alone would bind a hole by 36 meV (α = 0.68, with ⟨√m⟩² = 1.4 electron masses), and an electron by 28 meV (α = 0.52, with ⟨√m⟩² = 0.72 electron masses).", "That is Fröhlich's αħω, with ε∞ = 4.8, ε₀ = 6.0 and a mean polar phonon of 53 meV.", "The phonons' mean energy is 27 meV.", "The atoms' root mean square displacements along one axis at 0 and 300 K are, in pm: Si 5.3 and 15.2; Se 5.2 and 16.8.", "The thermal expansion is left out, since in the learned potential PET-OMAD, which relaxes the structure in place of DFT, some modes change so steeply with strain that the approximation fails by 300 K, as it does near a soft mode or in a very anharmonic crystal.", "Taken at face value it gives a mean linear coefficient of 28.3 × 10⁻⁶/K.", "Without the expansion there are no totals.", "At a fixed lattice, the gap changes by +1.336 meV/K near 300 K.", "None of these shifts is settled.", "Halving that mesh moves the shifts at 0 and 300 K by 0 and 10 meV, and the slope by 0.03 meV/K.", "Some phonons come out imaginary or next to zero from the interpolation, and the imaginary ones are left out.", "In VASP's runs for the vibrations, the gap between the wave vectors of the ground state's edges is 2.06 eV before any shift.", "The learned potential has no dispersion forces, which layers, chains and molecules need, and that may be why its expansion fails.", "The modes that slide, turn and bend the chains are therefore rough, and so is the slope, which they feed.", "The remaining notes are on the crystal's structure and ground state.", "The crystal lies 15 meV per atom above another structure of this formula, one built by analogy with a form of SiS₂, in space group P2_1/c, whose strongest bonds, judged by their lengths, form layers."]}, "run_times": {"this_property": ["Our DFT code, r²SCAN single point (6 atoms, 5×5×5 k-mesh): 9 s on 4 vCPUs (AMD EPYC).", "Our DFT code, r²SCAN DFPT permittivity and Born charges with their ground state (6 atoms, 5×5×5 k-mesh, 6×6×6 k-mesh for the field's response in a reduced basis): 2.1 min on 16 vCPUs (Intel Xeon).", "The learned potential PET-OMAD, relaxation, and quasi-harmonic phonons in supercells (6-atom unit cell): 91 s on 4 vCPUs (Intel Xeon)."]}}